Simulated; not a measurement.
{"formula": "SrNi12B6", "space_group": "R-3m", "property": "phonon spectrum", "method": {"name": "harmonic phonons by finite displacements in r²SCAN", "program": "The DFT code for the forces and phonopy 4.13 for the interpolation, with our own scripts for the force constants and sums", "known_error": "In our tests on crystals that r²SCAN makes metals without moments, the entropy at 298 K was typically 2% from the measured one and at worst 13% too low (13 crystals), the highest optical frequency at Γ, without any longitudinal shift, typically 4% and at worst 14% (14), and the zone's boundary wasn't tested."}, "notes": ["The force constants are from frozen waves at 4 distinct wavevectors, on a superlattice that is at least 12 Å across.", "The electrons are smeared by 0.15 eV, which weakens any anomaly that comes from the Fermi surface.", "The sums over the modes are given whether or not the crystal survives to each temperature, and leave out anharmonicity, thermal expansion and the electrons' part.", "The k-points can move a metal's low modes far: in our tests a denser mesh raised one by half in one metal, and made a large imaginary one real in another.", "An instability that the Fermi surface causes between the calculated wavevectors could be missed, as could a weak one to a uniform strain.", "The Debye temperature is that of a Debye spectrum with the same mean frequency, and can lie far from the usual one, which rests on the sound waves.", "The dispersion's lines are in the reciprocal axes of the conventional cell, and run from Γ up to the wave that doubles the primitive cell. A point with * is interpolated, which is least sure for the lowest branches, and can make a real mode imaginary.", "Wavevectors q are in the reciprocal axes of the conventional cell. After ≡ comes the shortest equivalent one."], "structure": {"cell": {"a": 9.517, "c": 7.368}, "sites": [["Sr", "3a", 0, 0, 0], ["Ni", "18g", 0.368, 0, 0.5], ["Ni", "18h", 0.0911, 0.9089, 0.3705], ["B", "18h", 0.1414, 0.8586, 0.626]], "relaxed_in": "r²SCAN", "starting_structure": "a measured one from the Crystallography Open Database"}, "values": {"has_imaginary_modes": false, "highest_frequency_cm-1": 628, "optical_frequencies_at_gamma_cm-1": [125, 129, 129, 133, 133, 140, 163, 172, 172, 180, 182, 182, 188, 201, 206, 206, 208, 213, 213, 218, 227, 227, 241, 241, 243, 257, 257, 263, 271, 281, 286, 286, 296, 296, 298, 298, 398, 401, 401, 408, 411, 411, 541, 556, 556, 557, 557, 559, 590, 590, 596, 618, 618, 620], "frequencies_at_zone_boundary_cm-1": {"q = (0, 0, 3/2) ≡ (0, 1, 1/2)": [77, 120, 120, 121, 121, 123, 133, 133, 146, 163, 163, 170, 170, 175, 180, 181, 181, 182, 197, 197, 211, 211, 226, 226, 226, 233, 253, 253, 257, 260, 260, 269, 279, 279, 283, 283, 295, 305, 306, 388, 388, 392, 392, 412, 418, 553, 553, 558, 564, 565, 565, 569, 591, 612, 612, 617, 617], "q = (1/2, 0, 1/2)": [98, 104, 107, 109, 119, 124, 145, 153, 156, 159, 164, 170, 172, 175, 178, 184, 185, 187, 194, 207, 211, 213, 215, 222, 226, 235, 236, 247, 248, 261, 264, 270, 271, 278, 279, 292, 297, 309, 314, 394, 397, 397, 408, 410, 410, 549, 550, 551, 560, 564, 575, 580, 588, 598, 610, 620, 621], "q = (0, 1/2, 1) ≡ (1/2, 1/2, 0)": [106, 107, 115, 116, 119, 138, 143, 148, 151, 153, 158, 159, 169, 174, 176, 180, 192, 199, 205, 207, 210, 213, 218, 220, 227, 227, 242, 247, 258, 267, 268, 269, 275, 278, 284, 286, 292, 300, 306, 393, 396, 397, 401, 405, 412, 544, 553, 562, 562, 564, 568, 582, 594, 595, 605, 609, 627]}, "dispersion_cm-1": {"(ζ, 0, 0)": {"ζ = 0": [0, 0, 0, 125, 129, 129, 133, 133, 140, 163, 172, 172, 180, 182, 182, 188, 201, 206, 206, 208, 213, 213, 218, 227, 227, 241, 241, 243, 257, 257, 263, 271, 281, 286, 286, 296, 296, 298, 298, 398, 401, 401, 408, 411, 411, 541, 556, 556, 557, 557, 559, 590, 590, 596, 618, 618, 620], "ζ = 3/4*": [102, 102, 118, 124, 128, 134, 137, 139, 147, 155, 158, 163, 172, 173, 177, 187, 191, 198, 202, 204, 210, 212, 219, 219, 227, 228, 244, 249, 257, 262, 266, 271, 277, 281, 285, 289, 292, 298, 302, 392, 393, 399, 402, 405, 412, 545, 551, 560, 564, 564, 567, 583, 585, 606, 606, 611, 623], "ζ = 3/2": [106, 107, 115, 116, 119, 138, 143, 148, 151, 153, 158, 159, 169, 174, 176, 180, 192, 199, 205, 207, 210, 213, 218, 220, 227, 227, 242, 247, 258, 267, 268, 269, 275, 278, 284, 286, 292, 300, 306, 393, 396, 397, 401, 405, 412, 544, 553, 562, 562, 564, 568, 582, 594, 595, 605, 609, 627]}, "(ζ, ζ, 0)": {"ζ = 0": [0, 0, 0, 125, 129, 129, 133, 133, 140, 163, 172, 172, 180, 182, 182, 188, 201, 206, 206, 208, 213, 213, 218, 227, 227, 241, 241, 243, 257, 257, 263, 271, 281, 286, 286, 296, 296, 298, 298, 398, 401, 401, 408, 411, 411, 541, 556, 556, 557, 557, 559, 590, 590, 596, 618, 618, 620], "ζ = 1/3*": [78, 87, 120, 121, 126, 134, 134, 142, 145, 151, 163, 165, 170, 177, 182, 186, 189, 203, 206, 207, 211, 213, 217, 220, 221, 230, 243, 252, 259, 263, 266, 271, 274, 282, 285, 287, 291, 302, 305, 394, 396, 399, 402, 405, 412, 543, 553, 560, 561, 564, 564, 586, 590, 595, 610, 611, 626], "ζ = 1/2": [106, 107, 115, 116, 119, 138, 143, 148, 151, 153, 158, 159, 169, 174, 176, 180, 192, 199, 205, 207, 210, 213, 218, 220, 227, 227, 242, 247, 258, 267, 268, 269, 275, 278, 284, 286, 292, 300, 306, 393, 396, 397, 401, 405, 412, 544, 553, 562, 562, 564, 568, 582, 594, 595, 605, 609, 627]}, "(0, 0, ζ)": {"ζ = 0": [0, 0, 0, 125, 129, 129, 133, 133, 140, 163, 172, 172, 180, 182, 182, 188, 201, 206, 206, 208, 213, 213, 218, 227, 227, 241, 241, 243, 257, 257, 263, 271, 281, 286, 286, 296, 296, 298, 298, 398, 401, 401, 408, 411, 411, 541, 556, 556, 557, 557, 559, 590, 590, 596, 618, 618, 620], "ζ = 3/4*": [108, 108, 112, 122, 122, 141, 141, 144, 154, 165, 165, 169, 169, 173, 179, 179, 180, 196, 200, 204, 204, 212, 212, 217, 233, 238, 238, 248, 249, 249, 269, 269, 275, 282, 287, 289, 289, 306, 306, 394, 394, 401, 406, 406, 410, 547, 547, 560, 566, 566, 566, 577, 597, 600, 600, 620, 620], "ζ = 3/2": [77, 120, 120, 121, 121, 123, 133, 133, 146, 163, 163, 170, 170, 175, 180, 181, 181, 182, 197, 197, 211, 211, 226, 226, 226, 233, 253, 253, 257, 260, 260, 269, 279, 279, 283, 283, 295, 305, 306, 388, 388, 392, 392, 412, 418, 553, 553, 558, 564, 565, 565, 569, 591, 612, 612, 617, 617]}}, "density_of_states": {"bin_width_cm-1": 40, "percent_of_modes": [0, 1, 5, 11, 15, 14, 14, 9, 0, 5, 5, 0, 0, 6, 10, 6]}, "mean_frequency_cm-1": 304, "mean_frequency_by_element_cm-1": {"Sr": 128, "Ni": 223, "B": 496}, "debye_temperature_of_the_mean_frequency_K": 584, "widest_gap_cm-1": 123, "branch_groups": [{"branches": 39, "range_cm-1": [0, 314], "kinetic_energy_percent": {"Ni": 87}}, {"branches": 6, "range_cm-1": [388, 418], "kinetic_energy_percent": {"B": 79, "Ni": 21}}, {"branches": 12, "range_cm-1": [541, 628], "kinetic_energy_percent": {"B": 95}}], "zero_point_energy_meV_per_atom": 56.6, "vibrational_free_energy_meV_per_atom": {"50 K": 56, "100 K": 55, "200 K": 45, "298 K": 27, "600 K": -67, "1000 K": -248}, "vibrational_entropy_J_per_K_mol_atoms": {"50 K": 0.9, "100 K": 4.8, "200 K": 14.0, "298 K": 21.5, "600 K": 37.1, "1000 K": 49.4}, "isochoric_heat_capacity_J_per_K_mol_atoms": {"50 K": 2.7, "100 K": 9.2, "200 K": 17.0, "298 K": 20.4, "600 K": 23.6, "1000 K": 24.4}, "isochoric_specific_heat_at_298_K_J_per_g_K": 0.453, "mean_on_site_force_constant_N_per_m": {"Sr": 90, "Ni": 196, "B": 166}, "rms_displacement_along_one_axis_at_298_K_Å": {"Sr": 0.077, "Ni": 0.064, "B": 0.077}, "rms_displacement_along_one_axis_at_0_K_Å": {"Sr": 0.04, "Ni": 0.038, "B": 0.06}, "rms_displacement_by_axis_at_298_K_Å": {"Sr": {"c": 0.075, "perpendicular to c": 0.078}, "Ni": {"c": 0.062, "perpendicular to c": 0.065}, "B": {"c": 0.079, "perpendicular to c": 0.075}}}, "ground_state": {"method": "r²SCAN", "program": "dft", "energy_above_hull_meV_per_atom": 0, "magnetic_order": "none"}, "notes_on_the_results": {"notes": ["The zone's boundary is listed only where a wave doubles the cell. The softest mode there has 94% of its kinetic energy on Ni. Ni moves furthest."]}, "run_times": {"this_property": ["r²SCAN single point, 54 runs: from 9 s (19 atoms, 8×8×8 k-mesh) to 8.2 min (38 atoms, 256 k-points) on 16 vCPUs, summing to 2.6 h.", "phonopy, phonon spectrum and thermal properties from given force constants (19 atoms): 2 s on 4 vCPUs (AMD EPYC).", "phonopy, phonon density of states from given force constants (19 atoms): 2 s on 4 vCPUs (AMD EPYC).", "phonopy, phonon dispersion from given force constants (19 atoms): 2 s on 4 vCPUs (AMD EPYC).", "Together these used 41 vCPU-hours."]}}